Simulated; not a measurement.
{"formula": "TlAgF3", "space_group": "Pm-3m", "property": "relaxed structure and formation energy", "method": {"name": "r²SCAN", "program": "our DFT code", "known_error": "On oxides and halides in our tests, it missed measured formation enthalpies by 0.07 eV per atom and volumes by 1% on average. Its competing phases and elements may have used any of our builds. Put on one zero, their energies agreed within 0.13 meV per atom in nine of ten, but about one magnetic run in fifty ended in another state."}, "notes": ["A learned potential took the relaxation's first steps, and DFT finished it. No distortion of lower symmetry was looked for, except any that an order of spins or orbitals brings, so the crystal may be unstable against one.", "The values with spin–orbit coupling rest on a further run, with no atom moved. All the others leave it out. In our tests on six compounds, our DFT code and VASP differed by 0.01 eV per atom on average in the coupling's effect on the formation energy.", "The hull is built from a list of measured and predicted phases of these elements, in the same method. Most of those were relaxed by a learned potential and then loosely by DFT, which in a few left the potential's cell as it was.", "In our tests the cohesive energies of 22 transition metals missed by 0.4 eV per atom on average, and a compound carries its elements' errors in proportion.", "Without spin–orbit coupling, which lowers free atoms of Tl, Pb, Bi and Po, the cohesive energy is too high.", "The states at the Fermi level are averaged over about 0.1 eV.", "The formation energy is relative to hcp Tl, fcc Ag and F₂ molecules."], "caution": "Some of these results are doubtful; see the notes after them.", "structure": {"cell": {"a": 4.346}, "sites": [["Tl", "1a", 0, 0, 0], ["Ag", "1b", 0.5, 0.5, 0.5], ["F", "3c", 0, 0.5, 0.5]], "relaxed_in": "r²SCAN", "before_relaxation": {"source": "a calculated one from the Materials Project", "space_group": "Pm-3m", "cell": {"a": 4.428}, "sites": [["Tl", "1a", 0, 0, 0], ["Ag", "1b", 0.5, 0.5, 0.5], ["F", "3c", 0, 0.5, 0.5]]}}, "values": {"formation_energy_eV_per_atom": -1.603, "energy_above_hull_meV_per_atom": 82, "cohesive_energy_eV_per_atom": 3.12, "band_gap_eV": 0.0, "states_at_fermi_level_per_eV_per_atom": 0.28, "unenhanced_sommerfeld_coefficient_mJ_per_K2_per_mol_of_atoms": 0.65, "density_g_per_cm3": 7.47, "volume_Å3_per_atom": 16.41, "magnetic_order": "none", "list_of_orders": [{"order": "spins opposed in 1/3 of the Ag–Ag pairs at 4.35 Å (0.2 μB on Ag)", "energy_meV_per_magnetic_atom": -2.5}, {"order": "no moments", "energy_meV_per_magnetic_atom": 0}], "formation_energy_with_spin_orbit_eV_per_atom": -1.564, "band_gap_with_spin_orbit_eV": 0.0, "states_at_fermi_level_with_spin_orbit_per_eV_per_atom": 0.28, "dimensions_of_bonding": 3, "is_polar": false, "nearest_neighbours_Å": {"Ag–F": 2.17, "Tl–F": 3.07}, "neighbours": {"Tl": "12 F at 3.07 Å [TlF₁₂ cuboctahedron]", "Ag": "6 F at 2.17 Å [AgF₆ octahedron]", "F": "2 Ag at 2.17 Å (180° apart) and 4 Tl at 3.07 Å"}, "shortest_distances_of_other_pairs_Å": {"Tl–Ag": 3.76}, "lowest_mixture_of_other_formulas": [{"formula": "TlAg2F5", "space_group": "Pnma", "share_of_atoms": 0.492, "formation_energy_eV_per_atom": -1.617, "structure_is_from": "Alexandria"}, {"formula": "Tl3AgF6", "space_group": "P2_1/c", "share_of_atoms": 0.462, "formation_energy_eV_per_atom": -1.841, "structure_is_from": "Alexandria"}, {"formula": "Ag2F", "space_group": "P-3m1", "share_of_atoms": 0.046, "formation_energy_eV_per_atom": -0.847, "structure_is_from": "the Materials Project"}], "energy_above_that_mixture_meV_per_atom": 82}, "notes_on_the_results": {"notes": ["Through its 12 F, Tl shares faces with 6 Tl and 8 Ag, and corners with 12 Tl. Through its 6 F, Ag shares faces with 8 Tl, and corners with 6 Ag (Ag–F–Ag 180°).", "Another structure of this formula, one from Alexandria in space group C2/c, lies 50 meV per atom below the crystal. That structure has a formation energy of −1.652 eV per atom and 17.0 Å³ per atom, and is listed with 20 atoms in its primitive cell. On its own mesh of k-points, that structure's gap is 2.3 eV in r²SCAN.", "The relaxed crystal is itself among the listed phases, one built by analogy.", "No state is clearly lower than this one, of those found from five collinear starts. The list's distances and energies, per Ag, are from rougher runs with fewer k-points, on the structure relaxed from parallel spins. With the two compared states relaxed and with the full k-points, the lowest of them lies 0.2 meV per Ag below this state, which is too little to count.", "In our runs, under 1% of the halogen-rich crystals that began from a measured structure were metals without moments. So the real crystal may distort, split its valences or take moments, and have a gap, though HSE06 seldom opened one in such a metal's own structure."]}, "run_times": {"relaxation_and_ground_state": ["The learned potential PET-MAD, first guess at the structure, which DFT may not use (5 atoms): 9 s on 4 vCPUs (Intel Xeon).", "Our DFT code, r²SCAN single point, 12 runs: from 7 s (5 atoms, 108 k-points, spin-polarised) to 20 s (10 atoms, 216 k-points, spin-polarised, light settings) on 4 vCPUs (Intel Xeon), summing to 2.4 min.", "Our DFT code, r²SCAN relaxation, 3 runs (5 atoms): from 11 s (500 k-points, spin-polarised, 4 steps) to 18 s (500 k-points, spin-polarised, 5 steps) on 4 vCPUs (Intel Xeon), summing to 44 s.", "Our DFT code, r²SCAN relaxation, 2 runs (10 atoms, 512 k-points, spin-polarised, 4 steps): 20 to 21 s each on 16 vCPUs (Intel Xeon).", "Our DFT code, r²SCAN single point with band energies (5 atoms, 9×9×9 k-mesh, bands at 118 k-points): 10 s on 4 vCPUs (Intel Xeon).", "Our DFT code, r²SCAN single point with density of states (5 atoms, 256 k-points, 2,048-point k-mesh for the density of states): 11 s on 4 vCPUs (Intel Xeon).", "Our DFT code, r²SCAN+SOC single point with density of states (5 atoms, 256 k-points, 2,048-point k-mesh for the density of states): 8 s on 16 vCPUs (Intel Xeon).", "Together these used 28 vCPU-minutes."]}}